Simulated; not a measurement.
{"title": "Co-reactant's ligand exchange, on α-cristobalite SiO₂(101) with 4.9 single silanols per nm²: first Sn(NMe₂)₄ binds at O–H and loses NMe₂ as HNMe₂; and in this step H₂O replaces the grafted group's NMe₂ with OH, releasing HNMe₂", "sort": "co-reactant's ligand exchange", "process": "Steps of this sort occur in a co-reactant's half-cycle of atomic layer deposition. These molecules and this surface are one of many combinations that were calculated for comparison, and need not be a working process.", "equation": "O–Sn(NMe₂)₃* + H₂O → O–Sn(NMe₂)₂(OH)* + HNMe₂", "notation": "A star marks what is bound to the surface. The atoms before a grafted atom count the surface's hydrogens that its ligands have taken, and it may be bonded to more. NMe₂ is dimethylamido.", "surface": "α-cristobalite SiO₂(101) with 4.9 single silanols per nm², carrying the product of O–H* + Sn(NMe₂)₄ → O–Sn(NMe₂)₃* + HNMe₂. Its Sn atom is bonded to one O of the face's own", "molecules": ["Sn(NMe₂)₄, tetrakis(dimethylamido)tin (TDMASn)", "H₂O, water", "HNMe₂, dimethylamine"], "series": [{"series": "on several surfaces: first Sn(NMe₂)₄ binds at X–H and loses NMe₂ as HNMe₂; and in this step H₂O replaces the grafted group's NMe₂ with OH, releasing HNMe₂", "what_changes": "the surface", "here": "α-cristobalite SiO₂(101) with 4.9 single silanols per nm²"}, {"series": "on α-cristobalite SiO₂(101) with 4.9 single silanols per nm²: first M(NMe₂)₄ binds at O–H and loses NMe₂ as HNMe₂; and in this step H₂O replaces the grafted group's NMe₂ with OH, releasing HNMe₂", "what_changes": "the central atom M", "here": "Sn"}, {"series": "on α-cristobalite SiO₂(101) with 4.9 single silanols per nm²: first SnL₄ binds at O–H and loses L as HL; and in this step H₂O replaces the grafted group's L with OH, releasing HL", "what_changes": "the ligand L", "here": "NMe₂"}, {"series": "on α-cristobalite SiO₂(101) with 4.9 single silanols per nm²: first a precursor of Sn binds at O–H and loses NMe₂ as HNMe₂; and in this step H₂O replaces the grafted group's NMe₂ with OH, releasing HNMe₂", "what_changes": "the rest of the precursor", "here": "Sn(NMe₂)₄"}, {"series": "on α-cristobalite SiO₂(101) with 4.9 single silanols per nm²: first Sn(NMe₂)₄ binds at O–H and loses NMe₂ as HNMe₂; and in this step HY replaces the grafted group's NMe₂ with Y, releasing HNMe₂", "what_changes": "the molecule HY", "here": "H₂O"}, {"series": "on α-cristobalite SiO₂(101) with 4.9 single silanols per nm²: first Sn(NMe₂)₄ binds at O–H and loses NMe₂ as HNMe₂; and in this step H₂O replaces the grafted group's NMe₂ with OH, releasing HNMe₂, with or without a helper, whose own adsorption counts in energies from the gas", "what_changes": "the helping molecule", "here": "none"}, {"series": "on α-cristobalite SiO₂(101) with 4.9 single silanols per nm²: H₂O replaces one NMe₂ of grafted Sn(NMe₂)₄ after another", "what_changes": "the number of ligands already replaced", "here": 0}], "method": {"slab": "The slab was cut from the bulk crystal, with two sheets of tetrahedra. Its lowest layers are held at the bulk's places, and their cut bonds are capped with H. Its top was annealed with the learned potential PET-MAD-S 1.6, and r²SCAN+rVV10 then chose among several forms. The cell has r²SCAN+rVV10's own lattice constants. For this record DFT relaxed all but the 40 held atoms of the slab's 139 (SnSi₃₂C₆H₃₃N₃O₆₄), in a periodic cell of 12.86 by 12.86 Å at 99° (1.63 nm²) that is 25 Å high.", "dft": "Plane-wave PAW DFT in our DFT code, with a cutoff of 540 eV (around which the plane waves fade out), the Γ point alone, Gaussian smearing of 0.01 eV and a dipole correction. Each gas is one molecule in a box, at the same cutoff. Structures were converged on r²SCAN+rVV10's own forces, to 0.03 eV/Å unless a doubt says otherwise, by our optimiser, in which a learned potential only chooses the next point. Each energy is then a single point with a search for lower electronic states, magnetic ones included. The values in HSE06-D3(BJ), rev-vdW-DF2, RPBE and ωB97M-V are such single points on r²SCAN+rVV10's structures, and not those methods' own minima or saddles. RPBE has no dispersion term, so can put a state that dispersion binds, as it does a large adsorbed molecule, far too high.", "search": "Paths were searched with the potential PET-MAD (PET-MAD-S 1.6, learned from r²SCAN without spin), with D3(BJ) added. From 7 choices of reacting atoms it relaxed 264 poses with the bonds half made, tried to climb from 33 of them to saddles, and drove the bonds from 20 other starts, and found 43 paths, repeats included. The choices were of these sorts: at the grafted Sn, with the molecule's hydrogen going straight to the NMe₂; at the grafted Sn, with the molecule's proton passed on by an OH bonded to one Si. A second learned potential made 174 further searches for saddles and relaxed 200 poses of the adsorbed gas. 7 of the lowest paths were then tried in DFT. The record gives one that runs downhill from the gas if there is one, and otherwise the lowest, preferring those without side reactions. Each saddle has a negative curvature in DFT, and was followed down on both sides. A lower path, or another reaction altogether, may exist. Any barrier between the gas and the path's start wasn't searched for in DFT.", "clusters": "A value “on a cluster” is the slab's in ωB97M-V, plus the named method's less ωB97M-V's on C2H17N3O3SiSn, which is cut from each structure around the reacting atoms, with H on its 8 cut bonds. A gas is its own cluster. Those runs are our DFT code's, all-electron and scalar-relativistic, with the functionals in x2c-TZVPPall with added diffuse functions, and with no counterpoise correction. CCSD(T) is on restricted Hartree–Fock orbitals, with a frozen core and frozen natural orbitals, in x2c-TZVPPall, and MP2 adds the step to x2c-QZVPPall with diffuse functions, without extrapolating. Whatever the cluster leaves out, such as most of a molecule's binding by dispersion, stays the hybrid's. As a test of the cut, the change from r²SCAN+rVV10 to ωB97M-V in the barrier differs by 0.00 eV between cluster and slab, or 1% of that value.", "zero_point_terms": "They are harmonic, from the vibrations of 19 atoms at and around the reacting bonds, with all the others held. Each is for r²SCAN+rVV10's own states, and needn't suit a method whose value is between others.", "warnings": "The optimiser's points go through the program's interface for dynamics, which can warn of a trajectory's energy whenever the search jumps to an unrelated structure. A real change of electronic state at a given structure shows against its single point, and is then listed as a doubt."}, "known_errors": ["This sort of step missed our check against measurements. Against 4 measured apparent activation energies, of silanes with silica's OH and of water with Al–CH₃, with zero-point terms added, r²SCAN+rVV10 was off by 0.27 eV on average (31% of their mean size), and too low in 2. On the same structures the error was 0.26 eV (30%) in HSE06-D3(BJ), 0.28 eV (33%) in rev-vdW-DF2, 0.48 eV (56%) in RPBE. Of 5 differences over 0.3 eV between those cases, r²SCAN+rVV10 had the right sign in 3, and was off by 0.45 eV (55%) on average. One reference was measured in supercritical CO₂, and one is our slope through two measured rates. No barrier of a metal precursor, or on a nitride, was checked. As a rough test of energies, one molecule's ligand exchanges in r²SCAN+rVV10 released this share of a whole cycle's measured heat, which includes the film's condensation: 72% for Al₂O₃.", "In 97 random steps of this kind, searched with one potential, a second search with twice the tries found a path more than 0.1 eV lower, or one with no barrier, in 16, where barriers averaged 0.9 eV. Three slower ones hadn't ended, and neither search can find a mechanism that wasn't among its routes.", "On our structures, mostly of non-metals, VASP's single points repeated 133 of r²SCAN+rVV10's barriers to 0.008 eV on average (1% of their mean size), and 159 reaction energies to 0.012 eV (1%). A finer k-mesh moved such values by under 0.01 eV on average (under 1%), and by 0.17 eV at most.", "Energies are electronic ones, extrapolated to no smearing, with no zero-point, thermal or entropy terms and no spin–orbit coupling. They hold for this slab and coverage, and the slab's size wasn't varied for this case."], "doubts": ["Some of these results are doubtful; see the notes after them."], "reacting_bonds": {"site_and_mechanism": "at the grafted Sn, with the molecule's proton passed on by an OH bonded to one Si", "bonds_to_form": ["Sn112–O140", "H141–O105", "H109–N114"], "bonds_to_break": ["O140–H141", "O105–H109"], "bonds_free_to_break_or_stay": ["Sn112–N114"]}, "outcome": "One saddle was found on the path. The path's largest rise is from the path's end to the products apart.", "values": [{"quantity": "barrier", "definition": "The energy of the saddle less that of the adsorbed complex. The path itself starts 0.13 eV above the latter, and no barrier between those two was calculated.", "eV": {"r²SCAN+rVV10": 0.17, "CCSD(T) on a cluster": 0.4, "HSE06-D3(BJ)": 0.32, "rev-vdW-DF2": 0.22, "RPBE": 0.48, "ωB97M-V": 0.35}, "agreement": "The slab's 4 methods with dispersion span 0.18 eV, or 106% of r²SCAN+rVV10's value.", "zero_point_term_to_add_eV": {"r²SCAN+rVV10": -0.05}}, {"quantity": "saddle's energy from the gas", "definition": "The energy of the saddle less that of the reactants apart. It's negative where the saddle lies below the gas's level.", "eV": {"r²SCAN+rVV10": -0.62, "CCSD(T) on a cluster": -0.32, "HSE06-D3(BJ)": -0.41, "rev-vdW-DF2": -0.49, "RPBE": 0.14, "ωB97M-V": -0.37}, "agreement": "The slab's 4 methods with dispersion agree on the sign, and span 0.25 eV, or 40% of r²SCAN+rVV10's value. RPBE, without dispersion, has the opposite sign to r²SCAN+rVV10.", "zero_point_term_to_add_eV": {"r²SCAN+rVV10": 0.05}}, {"quantity": "reverse barrier", "definition": "The energy of the saddle less that of the path's end.", "eV": {"r²SCAN+rVV10": 0.29, "CCSD(T) on a cluster": 0.36, "HSE06-D3(BJ)": 0.28, "rev-vdW-DF2": 0.24, "RPBE": 0.35, "ωB97M-V": 0.34}, "agreement": "The slab's 4 methods with dispersion span 0.10 eV, or 34% of r²SCAN+rVV10's value.", "zero_point_term_to_add_eV": {"r²SCAN+rVV10": -0.14}}, {"quantity": "largest rise", "definition": "Each method's own largest rise from one state to a later one, between the reactants and the products, among the states that it calculated. In r²SCAN+rVV10 it's from the path's end to the products apart.", "eV": {"r²SCAN+rVV10": 0.8, "CCSD(T) on a cluster": 0.74, "HSE06-D3(BJ)": 0.68, "rev-vdW-DF2": 0.68, "RPBE": 0.48, "ωB97M-V": 0.68}, "agreement": "The slab's 4 methods with dispersion span 0.12 eV, or 15% of r²SCAN+rVV10's value.", "zero_point_term_to_add_eV": {"r²SCAN+rVV10": -0.11}}, {"quantity": "adsorption energy", "definition": "The energy of the adsorbed complex less that of the reactants apart. It's negative where the gas binds, before it reacts. Only places near the reacting sites were searched.", "eV": {"r²SCAN+rVV10": -0.78, "CCSD(T) on a cluster": -0.73, "HSE06-D3(BJ)": -0.73, "rev-vdW-DF2": -0.72, "RPBE": -0.34, "ωB97M-V": -0.72}, "agreement": "The slab's 4 methods with dispersion agree on the sign, and span 0.06 eV, or 8% of r²SCAN+rVV10's value. RPBE, without dispersion, has the same sign as r²SCAN+rVV10.", "zero_point_term_to_add_eV": {"r²SCAN+rVV10": 0.11}}, {"quantity": "reaction energy", "definition": "The energy of the products apart less that of the reactants apart. It's negative where the step releases energy. The surface after was relaxed from this path's end, and may not be in its lowest form.", "eV": {"r²SCAN+rVV10": -0.11, "CCSD(T) on a cluster": 0.01, "HSE06-D3(BJ)": -0.04, "rev-vdW-DF2": -0.05, "RPBE": -0.46, "ωB97M-V": -0.04}, "agreement": "The slab's 4 methods with dispersion agree on the sign, and span 0.07 eV, or 64% of r²SCAN+rVV10's value. RPBE, without dispersion, has the same sign as r²SCAN+rVV10.", "zero_point_term_to_add_eV": {"r²SCAN+rVV10": 0.08}}, {"quantity": "reaction energy to the lowest product found", "definition": "The same equation's energy, to the lowest product of a separate search over sites and conformers, which a learned potential proposed and DFT relaxed. No path to that product was calculated. This case's series take this value. Its route or site, before it relaxed: at the grafted Sn, with the molecule's hydrogen going straight to the NMe₂. In it Sn112 is bonded to O98, O140, N132 and N123; O140 is bonded to H142 and Sn112.", "eV": {"r²SCAN+rVV10": -0.32, "HSE06-D3(BJ)": -0.24, "rev-vdW-DF2": -0.25, "RPBE": -0.59, "ωB97M-V": -0.29}, "agreement": "The slab's 4 methods with dispersion agree on the sign, and span 0.08 eV, or 25% of r²SCAN+rVV10's value. RPBE, without dispersion, has the same sign as r²SCAN+rVV10."}, {"quantity": "reaction energy before anything leaves", "definition": "The energy of the path's end less that of the reactants apart.", "eV": {"r²SCAN+rVV10": -0.9, "CCSD(T) on a cluster": -0.68, "HSE06-D3(BJ)": -0.68, "rev-vdW-DF2": -0.73, "RPBE": -0.21, "ωB97M-V": -0.72}, "agreement": "The slab's 4 methods with dispersion agree on the sign, and span 0.22 eV, or 24% of r²SCAN+rVV10's value. RPBE, without dispersion, has the same sign as r²SCAN+rVV10.", "zero_point_term_to_add_eV": {"r²SCAN+rVV10": 0.19}}, {"quantity": "desorption energy of what leaves", "definition": "The energy of the products apart less that of the path's end. It includes the surface's relaxation afterwards, and no barrier to it was searched for.", "eV": {"r²SCAN+rVV10": 0.8, "CCSD(T) on a cluster": 0.69, "HSE06-D3(BJ)": 0.64, "rev-vdW-DF2": 0.68, "RPBE": -0.25, "ωB97M-V": 0.68}, "agreement": "The slab's 4 methods with dispersion agree on the sign, and span 0.16 eV, or 20% of r²SCAN+rVV10's value. RPBE, without dispersion, has the opposite sign to r²SCAN+rVV10.", "zero_point_term_to_add_eV": {"r²SCAN+rVV10": -0.11}}], "rate_constants": {"about": "log₁₀ of rates in s⁻¹ over one saddle at one site, by harmonic transition-state theory. Each takes its method's energies, and r²SCAN+rVV10's quantum vibrations of the atoms that the zero-point terms cover, with those under 50 cm⁻¹ raised to that. The spread is that of the methods with dispersion. It isn't the whole error, since tunnelling, other paths, anharmonic motion and the other atoms' entropy are left out. None is given where a barrier is too low for the theory, or from a molecule that the method binds by under 3kT. They haven't been checked against measurements, and aren't rates of growth or etching.", "tables": [{"of": "From the gas over the saddle. It's for a free site and an ideal gas at 1 Torr, and holds while adsorbed molecules mostly desorb again. None is given where they would mostly fill the site. The products lie above this saddle, so the whole step can be far slower.", "rates": [{"celsius": 200, "log10_per_second": {"r²SCAN+rVV10": null, "CCSD(T) on a cluster": 4.5, "HSE06-D3(BJ)": null, "rev-vdW-DF2": null, "RPBE": -0.3, "ωB97M-V": 5.1}}, {"celsius": 300, "log10_per_second": {"r²SCAN+rVV10": null, "CCSD(T) on a cluster": 4.0, "HSE06-D3(BJ)": 4.7, "rev-vdW-DF2": null, "RPBE": -0.1, "ωB97M-V": 4.4}}, {"celsius": 400, "log10_per_second": {"r²SCAN+rVV10": null, "CCSD(T) on a cluster": 3.6, "HSE06-D3(BJ)": 4.2, "rev-vdW-DF2": 4.9, "RPBE": 0.1, "ωB97M-V": 4.0}}]}, {"of": "From the adsorbed complex over the saddle. The molecule can desorb instead, so this doesn't rank gases by how readily they react. The products lie above this saddle, so the whole step can be far slower.", "rates": [{"celsius": 100, "log10_per_second": {"r²SCAN+rVV10": 10.5, "CCSD(T) on a cluster": 7.2, "HSE06-D3(BJ)": 8.4, "rev-vdW-DF2": 9.7, "RPBE": 6.2, "ωB97M-V": 8.0}, "spread_in_decades": 3.3}, {"celsius": 200, "log10_per_second": {"r²SCAN+rVV10": 10.7, "CCSD(T) on a cluster": 8.2, "HSE06-D3(BJ)": 9.1, "rev-vdW-DF2": 10.1, "RPBE": 7.4, "ωB97M-V": 8.8}, "spread_in_decades": 2.5}, {"celsius": 300, "log10_per_second": {"r²SCAN+rVV10": 10.9, "CCSD(T) on a cluster": 8.8, "HSE06-D3(BJ)": 9.5, "rev-vdW-DF2": 10.4, "RPBE": 8.1, "ωB97M-V": 9.3}, "spread_in_decades": 2.1}, {"celsius": 400, "log10_per_second": {"r²SCAN+rVV10": 11.0, "CCSD(T) on a cluster": 9.2, "HSE06-D3(BJ)": 9.9, "rev-vdW-DF2": 10.6, "RPBE": 8.7, "ωB97M-V": 9.7}, "spread_in_decades": 1.8}]}, {"of": "Backwards from the path's end over the saddle. The molecule can desorb instead, so this doesn't rank gases by how readily they react.", "rates": [{"celsius": 100, "log10_per_second": {"r²SCAN+rVV10": 10.4, "CCSD(T) on a cluster": 9.5, "HSE06-D3(BJ)": 10.6, "rev-vdW-DF2": 11.1, "RPBE": null, "ωB97M-V": 9.6}, "spread_in_decades": 1.6}, {"celsius": 200, "log10_per_second": {"r²SCAN+rVV10": 10.9, "CCSD(T) on a cluster": 10.1, "HSE06-D3(BJ)": 11.0, "rev-vdW-DF2": 11.4, "RPBE": null, "ωB97M-V": 10.3}, "spread_in_decades": 1.3}, {"celsius": 300, "log10_per_second": {"r²SCAN+rVV10": 11.2, "CCSD(T) on a cluster": 10.6, "HSE06-D3(BJ)": 11.3, "rev-vdW-DF2": 11.6, "RPBE": null, "ωB97M-V": 10.7}, "spread_in_decades": 1.0}, {"celsius": 400, "log10_per_second": {"r²SCAN+rVV10": 11.4, "CCSD(T) on a cluster": 10.9, "HSE06-D3(BJ)": 11.5, "rev-vdW-DF2": 11.8, "RPBE": null, "ωB97M-V": 11.0}, "spread_in_decades": 0.9}]}]}, "states": {"about": "All of these are r²SCAN+rVV10's, unless a key names another method. An atom's number is its place in the cell, and a bonded neighbour is any atom within about 1.3 times the sum of the covalent radii, which at a saddle can be a mere contact. Energies count from the surface before the step, with any arriving gas far away. An imaginary wavenumber is from DFT's curvature along a direction that the optimiser's model gave, so its size is a lower limit. Stiff vibrations are the harmonic ones above 1300 cm⁻¹, of the atoms around the reacting bonds alone. A slab's gap and edges are those of the whole thin slab at its k-points, surface states and underside included, so they aren't the material's own. Where a molecule has no bound empty level, its LUMO is a state of its box. The dipole is the whole cell's, and is positive where its positive end is on top.", "in_order": [{"state": "the surface before the step", "is": "a minimum", "lengths_Å": {"H109–N114": 1.66, "O105–H109": 1.01, "Sn112–N114": 2.06}, "bonded_neighbours_Å": {"O105": "H109 1.01, Si82 1.61", "H109": "O105 1.01", "Sn112": "O98 1.95, N132 2.01, N123 2.04, N114 2.06", "N114": "C115 1.46, C113 1.47, Sn112 2.06"}, "bader_charges_e": {"O105": -1.51, "H109": 0.63, "Sn112": 2.22, "N114": -1.22}, "gap_eV": {"r²SCAN+rVV10": 3.51, "HSE06-D3(BJ)": 4.59}, "band_edges_from_the_vacuum_eV": {"r²SCAN+rVV10": {"highest_filled": -5.1, "lowest_empty": -1.59}, "HSE06-D3(BJ)": {"highest_filled": -5.77, "lowest_empty": -1.18}}, "dipole_e_Å": 0.83}, {"state": "the arriving gas", "is": "a molecule of H₂O", "lengths_Å": {"O140–H141": 0.96}, "stiff_vibrations_per_cm": [1642, 3811, 3913], "bonded_neighbours_Å": {"O140": "H141 0.96, H142 0.96", "H141": "O140 0.96"}, "bader_charges_e": {"O140": -1.13, "H141": 0.57}, "homo_lumo_gap_eV": {"r²SCAN+rVV10": 7.22, "HSE06-D3(BJ)": 7.97}}, {"state": "the adsorbed complex", "is": "a minimum off the path, the lowest that was found with the gas whole, which may lie at another site", "energy_eV": -0.78, "lengths_Å": {"O140–H141": 0.98, "O140–H110": 1.73, "H141–N132": 2.03}, "bonded_neighbours_Å": {"H110": "O106 0.99", "N132": "C133 1.46, C131 1.47, Sn112 2.05", "O140": "H142 0.97, H141 0.98", "H141": "O140 0.98"}, "bader_charges_e": {"H110": 0.66, "N132": -1.21, "O140": -1.22, "H141": 0.6, "sum over the atoms from the gas": -0.01}, "gap_eV": {"r²SCAN+rVV10": 3.79, "HSE06-D3(BJ)": 4.86}, "dipole_e_Å": 0.84}, {"state": "the path's start", "is": "a minimum", "energy_eV": -0.65, "lengths_Å": {"Sn112–O140": 2.71, "H141–O105": 1.66, "H109–N114": 1.61, "O140–H141": 0.99, "O105–H109": 1.02, "Sn112–N114": 2.08}}, {"state": "the saddle", "is": "a saddle", "energy_eV": -0.62, "lengths_Å": {"Sn112–O140": 2.49, "H141–O105": 1.53, "H109–N114": 1.3, "O140–H141": 1.02, "O105–H109": 1.18, "Sn112–N114": 2.12}, "angles_deg": {"H141–O140–Sn112": 99, "N114–Sn112–O140": 78, "O140–H141–O105": 165, "H109–O105–H141": 82, "O105–H109–N114": 167, "Sn112–N114–H109": 102}, "imaginary_wavenumber_per_cm": 428, "bonded_neighbours_Å": {"O105": "H109 1.18, Si82 1.60", "H109": "O105 1.18, N114 1.30", "Sn112": "O98 1.96, O140 2.49, N132 2.04, N123 2.08, N114 2.12", "N114": "H109 1.30, C115 1.47, C113 1.47, Sn112 2.12", "O140": "H142 0.97, H141 1.02, Sn112 2.49", "H141": "O140 1.02"}, "bader_charges_e": {"O105": -1.52, "H109": 0.59, "Sn112": 2.25, "N114": -1.21, "O140": -1.25, "H141": 0.64}, "gap_eV": {"r²SCAN+rVV10": 3.57, "HSE06-D3(BJ)": 4.65}, "dipole_e_Å": 0.86}, {"state": "the path's end", "is": "a minimum", "energy_eV": -0.9, "lengths_Å": {"Sn112–O140": 2.12, "H141–O105": 1.01, "H109–N114": 1.03, "O140–H141": 1.58, "O105–H109": 1.69, "Sn112–N114": 2.28}, "bonded_neighbours_Å": {"O105": "H141 1.01, Si82 1.62", "H109": "N114 1.03", "Sn112": "O98 1.97, O140 2.12, N132 2.05, N123 2.09, N114 2.28", "N114": "H109 1.03, C113 1.48, C115 1.48, Sn112 2.28", "O140": "H142 0.97, Sn112 2.12", "H141": "O105 1.01"}, "bader_charges_e": {"O105": -1.5, "H109": 0.48, "Sn112": 2.31, "N114": -1.15, "O140": -1.25, "H141": 0.65}, "gap_eV": {"r²SCAN+rVV10": 3.41, "HSE06-D3(BJ)": 4.45}, "dipole_e_Å": 0.9}, {"state": "the surface after the step", "is": "a minimum", "lengths_Å": {"Sn112–O140": 2.02, "H141–O105": 0.98, "O140–H141": 1.79}, "stiff_vibrations_per_cm": [3465, 3616], "bonded_neighbours_Å": {"O105": "H141 0.98, Si82 1.61", "Sn112": "O98 1.94, O140 2.02, N132 2.01, N123 2.03", "O140": "H142 0.97, Sn112 2.02", "H141": "O105 0.98"}, "bader_charges_e": {"O105": -1.49, "Sn112": 2.27, "O140": -1.23, "H141": 0.64}, "gap_eV": {"r²SCAN+rVV10": 3.19, "HSE06-D3(BJ)": 4.22}, "band_edges_from_the_vacuum_eV": {"r²SCAN+rVV10": {"highest_filled": -5.51, "lowest_empty": -2.32}, "HSE06-D3(BJ)": {"highest_filled": -6.19, "lowest_empty": -1.96}}, "dipole_e_Å": 0.74}, {"state": "the leaving gas", "is": "a molecule of C₂H₇N", "lengths_Å": {"H109–N114": 1.01}, "bonded_neighbours_Å": {"H109": "N114 1.01", "N114": "H109 1.01, C113 1.45, C115 1.45"}, "bader_charges_e": {"H109": 0.34, "N114": -1.03}, "homo_lumo_gap_eV": {"r²SCAN+rVV10": 5.15, "HSE06-D3(BJ)": 5.6}}]}, "structures": {"about": "Positions in Å of the reacting groups and the atoms that hold them, with the vacuum along +z. The slab is periodic in its plane, so two bonded atoms may be printed a cell apart. The minima and saddles are r²SCAN+rVV10's.", "the path's start": "Si82 3.43 2.76 12.80; O98 3.30 -1.39 13.83; O105 3.15 2.20 14.29; H109 3.77 1.65 14.89; Sn112 3.66 -1.16 15.75; C113 3.53 1.47 17.21; N114 4.28 0.78 16.15; C115 5.71 1.09 16.25; H116 2.47 1.27 17.13; H117 3.68 2.55 17.10; H118 3.88 1.18 18.21; H119 6.09 0.92 17.26; H120 6.29 0.49 15.55; H121 5.86 2.15 16.01; N123 5.32 -2.41 15.83; N132 2.23 -2.14 16.82; O140 1.49 0.31 15.09; H141 2.00 1.08 14.73; H142 1.38 -0.26 14.31", "the saddle": "Si82 3.43 2.74 12.82; O98 3.33 -1.41 13.81; O105 3.16 2.16 14.28; H109 3.79 1.56 15.08; Sn112 3.55 -1.07 15.72; C113 3.52 1.57 17.22; N114 4.23 0.91 16.11; C115 5.67 1.20 16.17; H116 2.45 1.39 17.15; H117 3.70 2.65 17.16; H118 3.88 1.22 18.20; H119 6.07 1.05 17.18; H120 6.22 0.58 15.47; H121 5.82 2.25 15.89; N123 5.27 -2.23 15.91; N132 2.18 -2.07 16.85; O140 1.60 0.31 15.03; H141 2.10 1.11 14.64; H142 1.39 -0.22 14.25", "the path's end": "Si82 3.44 2.80 12.77; O98 3.38 -1.50 13.80; O105 3.25 2.25 14.28; H109 3.94 1.49 15.62; Sn112 3.31 -1.04 15.71; C113 3.41 1.49 17.58; N114 4.18 0.93 16.45; C115 5.64 1.15 16.62; H116 2.35 1.40 17.36; H117 3.66 2.54 17.71; H118 3.64 0.95 18.49; H119 5.96 0.81 17.60; H120 6.19 0.60 15.86; H121 5.85 2.21 16.53; N123 5.13 -2.01 16.06; N132 2.03 -2.22 16.82; O140 1.80 0.29 15.07; H141 2.55 1.54 14.45; H142 1.51 -0.17 14.27"}, "notes_on_the_results": {"doubts": ["Another proposed path, which might be lower, came to nothing in DFT. The path has a hump, at which no saddle was found.", "One of the potential's lowest adsorbed complexes reacted as DFT relaxed it, by this step or another, so there may be a way with no barrier, or a deeper well before the saddle."]}, "run_times": ["search for the lowest product with the learned potential PET-MAD and D3(BJ), 2 runs (142 to 149 atoms): 763 to 1,039 s each on 16 vCPUs (AMD EPYC).", "first guesses at the step's saddles with the learned potential PET-MAD and D3(BJ), 2 runs (142 to 149 atoms): 558 to 1,051 s each on 16 vCPUs (AMD EPYC).", "relaxations with a learned potential, and not DFT, 3 runs (132 to 142 atoms): 19 to 46 s each on one shared H100.", "checks of the proposed structures with the learned potential PET-MAD and D3(BJ), 3 runs (142 to 149 atoms): 77 to 398 s each on 8 vCPUs (Intel Xeon).", "r²SCAN+rVV10 relaxation in our DFT code, with the learned potential PET-MAD choosing the steps, 15 runs (112 to 142 atoms): 32 to 233 s each on 16 vCPUs (AMD EPYC, Intel Xeon).", "r²SCAN+rVV10 single point in our DFT code, with a search for lower electronic states, 18 runs (112 to 142 atoms): 43 to 104 s each on 16 vCPUs (AMD EPYC, Intel Xeon).", "r²SCAN+rVV10 relaxation of a molecule in our DFT code, with the learned potential PET-MAD choosing the steps (37 atoms): 37 s on 16 vCPUs (AMD EPYC).", "r²SCAN+rVV10 single point of a molecule in our DFT code, with a search for lower electronic states (37 atoms): 30 s on 16 vCPUs (AMD EPYC).", "search for the step's paths with the learned potential PET-MAD and D3(BJ) (142 atoms): 8,152 s on 16 vCPUs (AMD EPYC).", "searches for saddles and their ends with a learned potential, and not DFT, 3 runs (142 atoms): 29 to 294 s each on one shared H100.", "turning groups about their bonds, with no energies: 3 s on 4 vCPUs (AMD EPYC).", "r²SCAN+rVV10 relaxation of a molecule in our DFT code, with the learned potential PET-MAD choosing the steps, 3 runs (3 to 10 atoms): 12 to 29 s each on 8 vCPUs (AMD EPYC).", "r²SCAN+rVV10 single point of a molecule in our DFT code, with a search for lower electronic states, 3 runs (3 to 10 atoms): 15 to 31 s each on 8 vCPUs (AMD EPYC, Intel Xeon).", "r²SCAN+rVV10 search for saddles and their ends in our DFT code, with the learned potential PET-MAD choosing the steps (142 atoms): 3,972 s on 16 vCPUs (AMD EPYC).", "rev-vdW-DF2 single point in our DFT code, with a search for lower electronic states, 2 runs (132 to 139 atoms): 67 to 68 s each on 16 vCPUs (Intel Xeon).", "RPBE single point in our DFT code, with a search for lower electronic states, 2 runs (132 to 139 atoms): 39 to 41 s each on 16 vCPUs (AMD EPYC, Intel Xeon).", "HSE06-D3(BJ) single point in our DFT code, with a search for lower electronic states (132 atoms): 16 s on one H100.", "ωB97M-V single point in our DFT code, with a search for lower electronic states, 2 runs (132 to 139 atoms): 32 to 33 s each on one H200.", "rev-vdW-DF2 single point of a molecule in our DFT code, with a search for lower electronic states, 2 runs (3 to 10 atoms): 11 to 21 s each on 8 vCPUs (AMD EPYC).", "RPBE single point of a molecule in our DFT code, with a search for lower electronic states, 2 runs (3 to 10 atoms): 6 to 12 s each on 8 vCPUs (AMD EPYC).", "HSE06-D3(BJ) single point of a molecule in our DFT code, with a search for lower electronic states, 2 runs (3 to 10 atoms): 12 to 25 s each on 8 vCPUs (AMD EPYC).", "ωB97M-V single point of a molecule in our DFT code, with a search for lower electronic states, 2 runs (3 to 10 atoms): 34 to 53 s each on 8 vCPUs (AMD EPYC).", "HSE06-D3(BJ) single point in our DFT code, with a search for lower electronic states (139 atoms): 21 s on one H200.", "rev-vdW-DF2 single points on 4 structures in our DFT code, with a search for lower electronic states (142 atoms): 188 s on 16 vCPUs (AMD EPYC).", "RPBE single points on 4 structures in our DFT code, with a search for lower electronic states (142 atoms): 136 s on 16 vCPUs (AMD EPYC).", "HSE06-D3(BJ) single points on 4 structures in our DFT code, with a search for lower electronic states (142 atoms): 54 s on one H200.", "ωB97M-V single points on 4 structures in our DFT code, with a search for lower electronic states (142 atoms): 124 s on one H100.", "r²SCAN+rVV10 force constants by finite differences in our DFT code, 5 runs (132 to 142 atoms): 521 to 1,388 s each on 16 vCPUs (AMD EPYC).", "r²SCAN+rVV10 force constants by finite differences in our DFT code, 2 runs (3 to 10 atoms): 35 to 224 s each on 8 vCPUs (AMD EPYC).", "single points of a molecule or a capped cluster in HSE06-D3(BJ), ωB97M-V, r²SCAN+rVV10, in a triple-zeta basis, in our DFT code, 7 runs (3 to 27 atoms): 4 to 37 s each on 8 vCPUs (AMD EPYC).", "CCSD(T) of a molecule or a capped cluster in a triple-zeta basis, with MP2 in a quadruple-zeta one, in our DFT code, 4 runs (24 to 27 atoms): 83 to 180 s each on 32 vCPUs (AMD EPYC, Intel Xeon).", "CCSD(T) of a molecule or a capped cluster in a triple-zeta basis, with MP2 in a quadruple-zeta one, in our DFT code, 2 runs (3 to 10 atoms): 4 to 18 s each on 8 vCPUs (AMD EPYC).", "CCSD(T) of a molecule or a capped cluster in a triple-zeta basis, with MP2 in a quadruple-zeta one, in our DFT code (17 atoms): 59 s on 16 vCPUs (AMD EPYC)."]}